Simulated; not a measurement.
{"title": "Cl* → Cl(g), at a surface Ga atom on GaSb(110)", "sort": "desorption of a radical", "process": "epitaxy on GaSb from the vapour, or its doping, pretreatment or contamination", "equation": "Cl* → Cl(g)", "surface": "GaSb(110): unreconstructed, and the face of cleavage rather than the usual one of growth. It is clean but for the reacting site. The site is two bonded surface atoms (Ga and Sb), of which the first bears Cl and the second nothing. The step takes place at the first of those two atoms. In the equation, * marks a group on the surface.", "series": [{"series": "desorption of a radical, as the reaction changes (crystal: GaSb; face: (110); cover of the other sites: none; other atom's group: nothing; at a surface Ga atom)", "what_changes": "the reaction", "here": "Cl* → Cl(g)"}, {"series": "desorption of a radical, as the crystal changes (reaction: Cl* → Cl(g); face: (110); cover of the other sites: none; other atom's group: nothing)", "what_changes": "the crystal", "here": "GaSb, at a surface Ga atom"}], "method": {"slab": "The slab has 5 atomic layers, and was built at the bulk's r²SCAN+rVV10 lattice constants. Its lowest layer is held, as is the underside's ending of H. The top's reconstruction and cover were chosen, and weren't tested against others. For this record DFT relaxed all but the 24 held atoms of the slab's 73 (Ga₃₀Sb₃₀H₁₂Cl), in a periodic cell of 12.95 by 12.21 Å at 90° (1.58 nm²) that is 25 Å high.", "dft": "Plane-wave PAW DFT in our DFT code, with a cutoff of 510 eV (around which the plane waves fade out), a 2×2 mesh of k-points shifted from Γ by 0.5 and 0.5 of a step, Gaussian smearing of 0.02 eV and a dipole correction. Each gas is one molecule in a box, at the same cutoff. Structures were converged on r²SCAN+rVV10's own forces, to 0.03 eV/Å unless a doubt says otherwise, by our optimiser, in which a learned potential only chooses the next point. Each energy is then a single point with a search for lower electronic states, magnetic ones included. The values in HSE06-D3(BJ), rev-vdW-DF2, RPBE and ωB97M-V are such single points on r²SCAN+rVV10's structures, and not those methods' own minima or saddles. RPBE has no dispersion term, so can put a state that dispersion binds, as it does a large adsorbed molecule, far too high.", "search": "Where a state's sites or forms were searched, that was done with the potential PET-MAD (PET-MAD-S 1.6, learned from r²SCAN without spin), with D3(BJ) added. DFT relaxed the lowest few, and its lowest is given, passing over any that were seen to have split or swapped atoms. A lower form may exist."}, "known_errors": ["Too few measurements were found to check this sort of step. Against the measured barrier to methyl's desorption from GaAs(001), whose face and coverage needn't be ours, r²SCAN+rVV10 was 0.37 eV too low (19% of its size). On the same structures the error was 0.26 eV (13%) in HSE06-D3(BJ), 0.36 eV (18%) in rev-vdW-DF2, 0.74 eV (38%) in RPBE.", "On our structures, mostly of non-metals, VASP's single points repeated 133 of r²SCAN+rVV10's barriers to 0.008 eV on average (1% of their mean size), and 159 reaction energies to 0.012 eV (1%). A finer k-mesh moved such values by under 0.01 eV on average (under 1%), and by 0.17 eV at most.", "Energies are electronic ones, extrapolated to no smearing, with no zero-point, thermal or entropy terms and no spin–orbit coupling. They hold for this slab and coverage, and the slab's size wasn't varied for this case."], "values": [{"quantity": "desorption energy", "definition": "The energy that it takes to break the Ga–Cl bond and carry the radical to the gas, with the surface relaxed before and after. No path between the two was calculated.", "eV": {"r²SCAN+rVV10": 2.99, "HSE06-D3(BJ)": 2.79, "rev-vdW-DF2": 3.0, "RPBE": 2.61}, "agreement": "The slab's 3 methods with dispersion agree on the sign, and span 0.21 eV, or 7% of r²SCAN+rVV10's value. RPBE, without dispersion, has the same sign as r²SCAN+rVV10."}], "notes": ["HSE06-D3(BJ)'s values are less sure, since the program warned of the state “the surface before” (gap may close)."], "states": {"about": "All of these are r²SCAN+rVV10's, unless a key names another method. An atom's number is its place in the cell, and a bonded neighbour is any atom within about 1.3 times the sum of the covalent radii, which at a saddle can be a mere contact. Atoms' moments are Hirshfeld's. A slab's gap and edges are those of the whole thin slab at its k-points, surface states and underside included, so they aren't the material's own. Those points omit Γ, so they can overstate even the slab's gap, and serve only to compare states. The dipole is the whole cell's, and is positive where its positive end is on top.", "each": [{"state": "the surface before", "formula": "Ga₃₀Sb₃₀H₁₂Cl", "forms_relaxed_by_dft": 2, "bonded_neighbours_Å": {"Ga8": "Cl73 2.22, Sb20 2.65, Sb5 2.67, Sb4 2.67", "Cl73": "Ga8 2.22"}, "bader_charges_e": {"Ga8": 0.67, "Cl73": -0.65}, "moments_muB": {"cell": 0.96}, "gap_eV": {"r²SCAN+rVV10": 0.06, "HSE06-D3(BJ)": 0.12}, "band_edges_from_the_vacuum_eV": {"HSE06-D3(BJ)": {"highest_filled": -5.54, "lowest_empty": -5.41}}, "dipole_e_Å": -0.36, "positions_Å": "Sb4 2.19 4.34 16.28; Sb5 6.45 4.34 16.28; Ga8 4.32 5.92 15.97; Sb20 4.32 7.52 13.85; Cl73 4.32 7.37 17.65"}, {"state": "the surface after", "formula": "Ga₃₀Sb₃₀H₁₂", "forms_relaxed_by_dft": 2, "bonded_neighbours_Å": {"Ga8": "Sb20 2.61, Sb5 2.63, Sb4 2.63"}, "bader_charges_e": {"Ga8": 0.33}, "gap_eV": {"r²SCAN+rVV10": 1.35, "HSE06-D3(BJ)": 1.69}, "band_edges_from_the_vacuum_eV": {"r²SCAN+rVV10": {"highest_filled": -5.06, "lowest_empty": -3.72}, "HSE06-D3(BJ)": {"highest_filled": -5.2, "lowest_empty": -3.51}}, "dipole_e_Å": 0.03, "positions_Å": "Sb4 2.16 4.27 16.28; Sb5 6.48 4.27 16.28; Ga8 4.32 5.57 15.53; Sb20 4.32 7.57 13.85"}, {"state": "Cl in the gas", "formula": "Cl", "bonded_neighbours_Å": {"Cl1": "none"}, "bader_charges_e": {"Cl1": 0.0}, "moments_muB": {"molecule": 1.0, "Cl1": 1.0}}]}, "run_times": ["relaxations with the learned potential PET-MAD and D3(BJ), 2 runs (72 to 73 atoms): 19 to 24 s each on 8 vCPUs (AMD EPYC).", "r²SCAN+rVV10 relaxation in our DFT code, with the learned potential PET-MAD choosing the steps, 4 runs (72 to 73 atoms): 76 to 358 s each on 16 vCPUs (AMD EPYC).", "r²SCAN+rVV10 single point in our DFT code, with a search for lower electronic states, 4 runs (72 to 73 atoms): 120 to 393 s each on 16 vCPUs (AMD EPYC, AMD EPYC 9755, Intel Xeon 6975P-C).", "rev-vdW-DF2 single point in our DFT code, with a search for lower electronic states, 2 runs (72 to 73 atoms): 182 to 244 s each on 16 vCPUs (AMD EPYC, Intel Xeon).", "RPBE single point in our DFT code, with a search for lower electronic states, 2 runs (72 to 73 atoms): 97 to 357 s each on 16 vCPUs (Intel Xeon 6975P-C).", "HSE06-D3(BJ) single point in our DFT code, with a search for lower electronic states (73 atoms): 373 s on 32 vCPUs (AMD EPYC).", "HSE06-D3(BJ) single point in our DFT code, with a search for lower electronic states (72 atoms): 32 s on one H100.", "ωB97M-V single point in our DFT code, with a search for lower electronic states (72 atoms): 73 s on one H100.", "r²SCAN+rVV10 relaxation of a molecule in our DFT code, with the learned potential PET-MAD choosing the steps (1 atoms): 79 s on 8 vCPUs (AMD EPYC).", "r²SCAN+rVV10 single point of a molecule in our DFT code, with a search for lower electronic states (1 atoms): 112 s on 8 vCPUs (AMD EPYC).", "rev-vdW-DF2 single point of a molecule in our DFT code, with a search for lower electronic states (1 atoms): 89 s on 8 vCPUs (AMD EPYC).", "RPBE single point of a molecule in our DFT code, with a search for lower electronic states (1 atoms): 29 s on 8 vCPUs (AMD EPYC).", "HSE06-D3(BJ) single point of a molecule in our DFT code, with a search for lower electronic states (1 atoms): 28 s on 8 vCPUs (AMD EPYC).", "ωB97M-V single point of a molecule in our DFT code, with a search for lower electronic states (1 atoms): 81 s on 8 vCPUs (AMD EPYC)."]}